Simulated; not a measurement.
{"formula": "RaMg2RuH8", "space_group": "P4_2/mmc", "property": "electric field gradients and quadrupole couplings", "method": {"name": "r²SCAN", "program": "dft", "known_error": "In our tests on 74 crystals, 83 quadrupole couplings of various elements lay typically 10% from the measured ones, and within 25% four times in five, though small ones can be far off."}, "notes": ["The gradients are for atoms at rest. Vzz is the tensor's principal value of largest size. A coupling is the size of eQVzz/h, for the isotope's tabulated quadrupole moment Q (Stone, IAEA, INDC(NDS)-0833, 2021). A site's number counts its element's sites in the structure's order.", "We haven't compared a gradient at Ra with measurement, so the known error doesn't cover it.", "Our tests had no ²H.", "The values leave out spin–orbit coupling.", "The remaining notes are on the crystal's structure and ground state.", "Nearly all the compounds of Ra from which the hull is built are copies of like elements' compounds, so a missing competing phase is likelier than usual.", "The gap in r²SCAN is typically 20 to 30% too narrow, by our tests."], "structure": {"cell": {"a": 5.02, "c": 10.868}, "sites": [["Ra", "2c", 0, 0.5, 0], ["Mg", "4i", 0, 0.5, 0.3589], ["Ru", "2e", 0, 0, 0.25], ["H", "4g", 0, 0, 0.0958], ["H", "4k", 0.2442, 0.5, 0.5], ["H", "8n", 0.24, 0.24, 0.25]], "relaxed_in": "r²SCAN", "starting_structure": "a guess, made by putting other elements into another crystal's structure, with its cell estimated from like compounds, by learned potentials and a fit to DFT's volumes"}, "values": {"sites": {"Ra": {"Vzz_1e21_V_per_m2": -21.9, "asymmetry": 0.0}, "Mg": {"Vzz_1e21_V_per_m2": 1.2, "asymmetry": 0.17, "Vzz_axis": "at right angles to c", "isotope": "25Mg", "quadrupole_coupling_size_MHz": 5.75, "highest_NQR_line_MHz": 1.72}, "Ru": {"Vzz_1e21_V_per_m2": -8.04, "asymmetry": 0.0, "isotope": "101Ru", "quadrupole_coupling_size_MHz": 89.4, "highest_NQR_line_MHz": 26.8}, "H1": {"Vzz_1e21_V_per_m2": 1.04, "asymmetry": 0.22, "isotope": "2H", "quadrupole_coupling_size_MHz": 0.072, "highest_NQR_line_MHz": 0.058}, "H2": {"Vzz_1e21_V_per_m2": 0.22, "asymmetry": 0.8, "isotope": "2H", "quadrupole_coupling_size_MHz": 0.015, "highest_NQR_line_MHz": 0.014}, "H3": {"Vzz_1e21_V_per_m2": 0.86, "asymmetry": 0.55, "isotope": "2H", "quadrupole_coupling_size_MHz": 0.059, "highest_NQR_line_MHz": 0.052}}}, "ground_state": {"method": "r²SCAN", "program": "dft", "energy_above_hull_meV_per_atom": 0, "magnetic_order": "none"}, "run_times": {"this_property": ["r²SCAN single point with electric field gradients (24 atoms, 144 k-points): 33 s on 4 vCPUs (Intel Xeon)."]}}